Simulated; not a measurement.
{"formula": "Cs2YbCl4", "space_group": "I4/mmm", "property": "orbital make-up of the electronic states", "method": {"name": "r²SCAN+rVV10, with Löwdin's projections of the states", "program": "our DFT code", "known_error": "In our tests on 61 crystals, our DFT code and VASP agreed within 0.05 eV on a centre and 1 point on a share nine times in ten, but another choice of orbitals often changes a share by 10 to 60% of itself, and typically moves a centre by 0.1 eV, or by 0.3 for an early metal's d and 0.7 for a metal's p."}, "notes": ["Our DFT code projects the states on free atoms' orbitals, made orthogonal by Löwdin's method, and our own script averages over energy, so counts and shares are approximate.", "A shell's centre is the mean energy of the middle 80% of its filled states, over all its element's atoms, and its marks are the means around their 10% and 90% points. Its count includes its share of the bonds, so a formally empty shell has one too.", "Energies are from the valence-band top, and states are counted down to −12 eV, or −17 for Cs 5p, Yb 5d and Cl 3p. A shell may have gaps between its marks, so its centre is a mean and needn't be a level. Weight in a distant band can pull a mark far out, and the centre too.", "The shares of the highest filled and the lowest empty state are means over any states that are degenerate with them. Those within 0.3 eV can differ, since a flatter band nearby can outweigh that state.", "The empty d shell of Cs isn't projected on, so the other atoms' shares take in part of that weight.", "The d shell of Yb is wide enough to take in part of the neighbours' states, so its weight in the filled states can be too high.", "These states are calculated without spin–orbit coupling, which would split Cs 5p and Yb 4f, and could mix or swap the make-up of the band edges.", "The remaining notes are on the crystal's structure and ground state.", "r²SCAN binds trivalent Yb too weakly, by about 0.6 eV for each Yb atom beyond its usual error, and divalent YbCl₂ by 0.4, in our tests against measurement.", "r²SCAN puts ytterbium's filled 4f states too high, so the real gap may be much wider than r²SCAN's.", "The ground state's two gaps alone don't show whether spin–orbit coupling has inverted the bands.", "With spin–orbit coupling a gap in r²SCAN+rVV10 is usually too narrow, unless the bands are inverted, so it needn't be nearer the real one than the gap without."], "caution": "Some of these results are doubtful; see the notes after them.", "values": {"filled_shells": {"Cs 5p": {"electrons_per_atom": 5.9, "centre_eV": -10.86, "lower_mark_eV": -11.0, "upper_mark_eV": -10.8}, "Yb 5d": {"electrons_per_atom": 1.0, "centre_eV": -6.37, "lower_mark_eV": null, "upper_mark_eV": -5.5}, "Yb 4f": {"electrons_per_atom": 13.9, "centre_eV": -0.09, "lower_mark_eV": -0.1, "upper_mark_eV": 0.0}, "Cl 3p": {"electrons_per_atom": 5.6, "centre_eV": -5.83, "lower_mark_eV": -6.9, "upper_mark_eV": -5.2}}, "shares_within_0.3_eV_of_the_valence_band_top_percent": {"Yb 4f": 99}, "shares_within_0.3_eV_of_the_conduction_band_bottom_percent": {"Yb 5d": 2, "Cl 3p": 1, "the rest": 97}, "shares_of_the_highest_filled_state_percent": {"Yb 4f": 99, "Cl 3p": 1}, "shares_of_the_lowest_empty_state_percent": {"Yb 5d": 1, "the rest": 99}}, "structure": {"cell": {"a": 5.325, "c": 17.134}, "sites": [["Cs", "4e", 0, 0, 0.3571], ["Yb", "2a", 0, 0, 0], ["Cl", "4c", 0, 0.5, 0], ["Cl", "4e", 0, 0, 0.1585]], "relaxed_in": "r²SCAN+rVV10", "starting_structure": "a calculated one from the Materials Project"}, "ground_state": {"method": "r²SCAN+rVV10", "program": "our DFT code", "energy_above_hull_meV_per_atom": 6, "magnetic_order": "none"}, "notes_on_the_results": {"notes": ["Part of Yb 5d lies far down, among the s bands, which pull its lower mark down to −8.7 eV, so that isn't given as a value.", "The highest energy at which Cs 5p holds most of the states is −10.77 eV, and the next band begins 2.85 eV above that.", "The rest of the states lies in shells that aren't named, such as most elements' outer s, or in no orbital, as between the atoms. At the conduction-band bottom it is so large that the named shells are a poor description. Most metals' empty p shells aren't projected on, so their neighbours' counts and shares take in part of that weight."]}, "run_times": {"this_property": ["Our DFT code, r²SCAN+rVV10 single point with density of states (7 atoms, 6×6×6 k-mesh, 11×11×11 k-mesh for the density of states): 11 s on 16 vCPUs (AMD EPYC)."]}}